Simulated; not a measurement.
{"formula": "Ti2ZnGa", "space_group": "Fm-3m", "property": "optical response and colour of a metal", "method": {"name": "r²SCAN", "program": "dft", "known_error": "In our tests on 21 metals, its reflectance near 633 nm missed the measured one by 4 percentage points in the median, but by 19 to 28 in copper, TiN and AuAl₂, and in an earlier test by 38 in VN."}, "notes": ["The spectrum is that of independent particles, without local fields or spin–orbit coupling. The free electrons' damping isn't calculated, but taken as 0.1 eV. The transitions between bands are smeared by 0.1 eV, and their lifetimes, which would smooth peaks and dips, are left out.", "A reflectance is a flat surface's at normal incidence, and the colour is that of its mirror reflection in daylight. They and ε are means over polarisations. The film is free-standing and has that mean ε, and the sunlight is AM1.5G. The sphere is far smaller than the wavelength, and a value for a range is a mean over photon energy. The dip is the lowest clear local minimum from 390 to 750 nm, and its place is only rough.", "These are the figures of the magnetic order that is given, and can change much with that order. The plasma energy and colour can be far off if the moments are false.", "The lowest plasmon is taken as the first energy at which ε₁ rises through zero with an ε₂ under 2, or under 5 if that zero is sharp. The strongest peak of energy loss can lie far higher. Over 8 eV ε₁ often grazes zero, so the plasmon can be many eV wide, and another zero could have counted. Its energy hasn't been tested against measurement."], "caution": "The crystal's structure or ground state is in some doubt; see the notes after the results.", "structure": {"cell": {"a": 6.27}, "sites": [["Ti", "8c", 0.25, 0.25, 0.25], ["Zn", "4a", 0, 0, 0], ["Ga", "4b", 0.5, 0.5, 0.5]], "relaxed_in": "r²SCAN", "starting_structure": "a calculated one from the Alexandria database"}, "values": {"unscreened_plasma_energy_of_free_electrons_eV": 3.33, "lowest_plasmon_eV": 15.48, "interband_onset_eV": null, "reflectance_percent": {"450 nm": 45, "550 nm": 51, "633 nm": 57, "650 nm": 58}, "permittivity_at_633_nm": {"ε1": -1.9, "ε2": 22}, "dip_in_reflectance": {"wavelength_nm": 420, "reflectance_percent": 44}, "interband_ε2": {"0.5 eV": 21, "0.75 eV": 21, "1 eV": 24, "1.25 eV": 27, "1.5 eV": 30, "2 eV": 20, "3 eV": 14, "5 eV": 6.6}, "plasmonic_quality_−ε1/ε2_at_633_nm": 0.09, "colour_CIELAB": {"L*": 77, "a*": 1, "b*": 6, "C*": 6}, "sunlight_absorbed_by_an_opaque_piece_percent": 47, "daylight_through_a_10_nm_film_percent": 25, "absorption_of_a_small_sphere_in_water_um2_per_um3": {"400 to 700 nm": 15, "700 to 1350 nm": 3.9}, "mean_interband_ε2_from_800_to_2500_nm": 24}, "ground_state": {"method": "r²SCAN", "program": "dft", "energy_above_hull_meV_per_atom": 90, "magnetic_order": "ferromagnetic", "kind_of_order_is_decided_in_this_method": false}, "notes_on_the_results": {"notes": ["The mean ε₁ first rises through zero at 0.60 eV, but with an ε₂ of 25 that is too damped to count as a plasmon. The lowest zero that is sharp, or has little loss, is the plasmon at 15.48 eV.", "Up to 8 eV, the mean ε₂ of the transitions between bands has local peaks of 30 at 1.6 eV and 20 at 6.8 eV. It is already over 1 at 0.3 eV, the lowest energy that is looked at, so no onset is given. A clear window, in which it stays under 1 just above the plasmon, is looked for only where the plasmon lies under 5 eV.", "Between 0.5 and 5 eV, a small sphere of it in water absorbs with its most prominent peak at 4.76 eV, where its cross-section for each volume is 57 μm² per μm³ and ε is 0.25 + 7.0i. The sphere's plasmon needs ε₁ near −3.5 and a small ε₂.", "The remaining notes are on the crystal's structure and ground state.", "Another structure of this formula, one from OQMD in space group P4/mmm, lies 78 meV per atom below the crystal.", "The magnetic order is undecided, since the lowest states are too close to rank with confidence. DFT often gives a metal weak moments that the real one lacks, so this one's may not be real."]}, "run_times": {"this_property": ["r²SCAN single point with independent-particle optics (4 atoms, 3,456 k-points, 56 bands, k·p interpolation between the k-points, spin-polarised): 92 s on 4 vCPUs (Intel Xeon)."]}}